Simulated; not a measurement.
{"formula": "K3Ra2UO6", "space_group": "C2/m", "property": "refractive index and optical absorption", "method": {"name": "r²SCAN+U by independent particles, moved to HSE06's gap, without excitons, local fields, phonons or spin–orbit coupling", "program": "dft", "known_error": "We have no test on magnets, and in our tests on 54 other crystals with direct gaps over 1.2 eV, it missed the refractive index measured below the gap by 3% on average."}, "notes": ["In a magnet one shift for all transitions is crude, and those within an ion's own shell, which colour many such crystals, are missing. With uranium, spin–orbit coupling could lower the edge by anything from almost nothing to about 1.2 eV, and no value from this spectrum is corrected for that. If p, d or f levels of uranium form a band edge, spin–orbit coupling mixes them, which can brighten a weak or forbidden transition, though not one that parity forbids, and can shrink the spread between polarisations. r²SCAN+U misplaces the f levels of uranium, so the transitions from or to them are unreliable.", "Spin–orbit coupling, which is left out, splits a partly filled f shell, and may change the gap and this spectrum markedly.", "The onsets share the error of HSE06's gap. We have no test on such magnets, and in our tests on four magnetic dioxides of actinides HSE06 missed the measured gap by 0.3 eV on average.", "The remaining notes are on the crystal's structure and ground state.", "Nearly all the compounds of Ra from which the hull is built are copies of like elements' compounds, so a missing competing phase is likelier than usual.", "The ground state's moments on uranium are the spins alone, without the orbital moments that spin–orbit coupling brings. The real moments on uranium, and their order, may be quite different, or they may vanish.", "In our tests on UO₂, CeO₂ and CeF₃, the gap in r²SCAN+U was about 1 to 3 eV too narrow (against the measured gaps in Chen and Kaltsoyannis, J. Phys. Chem. C 126, 11426, 2022; Lukens et al., Chemical Science, 2023; and Itoh et al., Journal of Luminescence, 2009).", "With spin–orbit coupling a gap in r²SCAN+U is usually too narrow, so it needn't be nearer the real one than the gap without.", "r²SCAN+U can choose the wrong magnetic order, or give one to a crystal that really has none."], "caution": "The crystal's structure or ground state is in some doubt; see the notes after the results.", "values": {"refractive_index_at_long_wavelengths": 1.84, "electronic_permittivity": 3.37, "refractive_index_at_589_nm": 1.87, "refractive_index_at_589_nm_by_polarisation": {"nearly perpendicular to the ab plane": 1.83, "at 4° from a": 1.89, "along b": 1.89}, "birefringence_at_long_wavelengths": 0.055, "birefringence_at_589_nm": 0.062, "abbe_number": 32, "onset_of_direct_absorption_at_1_per_μm_eV": 4.79, "onset_above_band_gap_eV": 1.72, "onset_of_direct_absorption_at_10_per_μm_eV": 5.36, "direct_absorption_at_589_nm_per_μm": 0, "efficiency_of_an_ideal_solar_cell_0.5_μm_thick_by_direct_absorption_percent": 0.3}, "structure": {"cell": {"a": 6.701, "b": 11.711, "c": 6.58, "beta": 109.97}, "sites": [["K", "2a", 0, 0, 0], ["K", "4g", 0, 0.3476, 0], ["Ra", "4h", 0, 0.1679, 0.5], ["U", "2d", 0, 0.5, 0.5], ["O", "4i", 0.2916, 0, 0.6933], ["O", "8j", 0.2005, 0.3659, 0.7005]], "relaxed_in": "r²SCAN+U (U = 1 eV on uranium)", "starting_structure": "a guess, made by putting other elements into another crystal's structure, with its cell estimated from like compounds, by learned potentials and a fit to DFT's volumes"}, "ground_state": {"method": "r²SCAN+U", "program": "dft", "energy_above_hull_meV_per_atom": 0, "magnetic_order": "ferromagnetic", "kind_of_order_is_decided_in_this_method": false}, "notes_on_the_results": {"notes": ["Every transition is moved up by 0.92 eV, which makes the least direct gap 3.06 eV, as in HSE06. That is also its band gap.", "The transition across r²SCAN+U's least direct gap, at Γ, is forbidden or nearly so: its Kane energy 2|p|²/m is under 0.01 eV. The first transition at that point whose mean Kane energy is 1 eV or more lies 2.32 eV higher.", "Direct absorption that is under 1 per μm, but can still matter in a thick piece, begins at the least direct gap of 3.06 eV.", "Some polarisation reaches 1 per μm at 4.75 eV, and at 5.01 eV all of them do, a spread of 0.25 eV. The first polarisation lies along b and the last at 4° from c, 90° apart.", "Up to 10 eV, the mean ε₂, smoothed by 0.1 eV, has peaks of 3.0 at 5.7 eV, 3.2 at 6.9 eV, 3.5 at 7.5 eV and 3.0 at 8.2 eV.", "Sunlight (AM1.5G) offers 1.5 mA/cm² above the band gap of 3.06 eV, of which a film 500 nm thick on a mirror, with no reflection at its front, absorbs 0.1. With only the radiative loss of a perfect absorber with that gap, a film's efficiency would be 0.3%.", "The remaining notes are on the crystal's structure and ground state.", "The magnetic order is undecided, since the lowest states are too close to rank with confidence."]}, "run_times": {"this_property": ["HSE06 single point with band energies, 2 runs (12 atoms, 36 k-points, bands at 4 k-points, spin-polarised): 3.5 to 3.8 min each on 32 vCPUs (Intel Xeon).", "PBEsol+U single point, 2 runs (12 atoms, 18 k-points, spin-polarised): 18 to 19 s each on 4 vCPUs (Intel Xeon).", "PBEsol+U search for the lowest filling of the orbitals (12 atoms, 18 k-points, spin-polarised, light settings): 95 s on 4 vCPUs (Intel Xeon).", "r²SCAN+U single point with independent-particle optics, 2 runs (12 atoms, 192 k-points, spin-polarised): 70 s (1 k-point for the optics, 42 empty bands) and 14 min (69 empty bands, k·p interpolation between the k-points) on 16 vCPUs (Intel Xeon).", "Together these used 8.0 vCPU-hours."]}}